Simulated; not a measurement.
{"formula": "PuBr2Cl5", "space_group": "C2/m", "property": "orbital make-up of the electronic states", "method": {"name": "r²SCAN+rVV10, with Löwdin's projections of the states", "program": "our DFT code", "known_error": "In our tests on 61 crystals, our DFT code and VASP agreed within 0.05 eV on a centre and 1 point on a share nine times in ten, but another choice of orbitals often changes a share by 10 to 60% of itself, and typically moves a centre by 0.1 eV, or by 0.3 for an early metal's d and 0.7 for a metal's p."}, "notes": ["Our DFT code projects the states on free atoms' orbitals, made orthogonal by Löwdin's method, and our own script averages over energy, so counts and shares are approximate.", "A shell's centre is the mean energy of the middle 80% of its filled states, over all its element's atoms, and its marks are the means around their 10% and 90% points. Its count includes its share of the bonds, so a formally empty shell has one too.", "Energies are from the valence-band top, and states are counted down to −12 eV, or −17 for Pu 6d, Br 4p and Cl 3p. A shell may have gaps between its marks, so its centre is a mean and needn't be a level. Weight in a distant band can pull a mark far out, and the centre too.", "In reality the 5f states of Pu are much changed by spin–orbit coupling and by correlation, which are left out, so their figures are only a rough guide.", "The shares of the highest filled and the lowest empty state are means over any states that are degenerate with them. Those within 0.3 eV can differ, since a flatter band nearby can outweigh that state.", "The rest of the states lies in shells that aren't named, such as most elements' outer s, or in no orbital, as between the atoms. Most metals' empty p shells aren't projected on, so their neighbours' counts and shares take in part of that weight.", "The d shell of Pu is wide enough to take in part of the neighbours' states, so its weight in the filled states can be too high.", "These states are calculated without spin–orbit coupling, which would split Br 4p.", "The remaining notes are on the crystal's structure and ground state.", "A partly filled 5f shell has several states in r²SCAN, and a calculation can end in one that is up to 0.1 eV per atom above the lowest, with another gap and another ranking of the magnetic orders. An order of the 5f electrons can distort a crystal far more here than it really does: in our tests it strained a cubic one by 3.5%.", "r²SCAN puts the filled 5f levels of plutonium too high and the empty ones too low, so the real gap may be much wider than r²SCAN's, as it was by 1.5 to 2 eV in our tests of three dioxides.", "r²SCAN+rVV10 can choose the wrong magnetic order, or give one to a crystal that really has none."], "caution": "The crystal's structure or ground state is in some doubt; see the notes after the results.", "values": {"filled_shells": {"Pu 6d": {"electrons_per_atom": 2.4, "centre_eV": null, "lower_mark_eV": null, "upper_mark_eV": -2.4}, "Pu 5f": {"electrons_per_atom": 5.0, "centre_eV": -1.73, "lower_mark_eV": -2.8, "upper_mark_eV": -0.8}, "Br 4p": {"electrons_per_atom": 5.0, "centre_eV": -1.92, "lower_mark_eV": -4.7, "upper_mark_eV": -0.2}, "Cl 3p": {"electrons_per_atom": 5.1, "centre_eV": -2.39, "lower_mark_eV": -3.6, "upper_mark_eV": -1.3}}, "shares_within_0.3_eV_of_the_valence_band_top_percent": {"Br 4p": 92, "Cl 3p": 6, "Pu 5f": 2, "the rest": 1}, "shares_within_0.3_eV_of_the_conduction_band_bottom_percent": {"Pu 5f": 63, "Cl 3p": 34, "Br 4p": 1, "the rest": 2}, "shares_of_the_highest_filled_state_percent": {"Br 4p": 95, "Cl 3p": 5}, "shares_of_the_lowest_empty_state_percent": {"Pu 5f": 68, "Cl 3p": 29, "Br 4p": 1, "Pu 6d": 1, "the rest": 2}}, "structure": {"cell": {"a": 11.388, "b": 9.698, "c": 5.302, "beta": 115.39}, "sites": [["Pu", "2a", 0, 0, 0], ["Br", "4i", 0.4683, 0, 0.6808], ["Cl", "2c", 0, 0, 0.5], ["Cl", "8j", 0.1687, 0.1791, 0.1645]], "relaxed_in": "r²SCAN+rVV10", "starting_structure": "a calculated one from the Alexandria database"}, "ground_state": {"method": "r²SCAN+rVV10", "program": "our DFT code", "energy_above_hull_meV_per_atom": 157, "magnetic_order": "antiferromagnetic"}, "notes_on_the_results": {"notes": ["Part of Pu 6d lies far down, among the s bands, which pull its lower mark down to −14.8 eV, and can pull its centre too, which comes out at −5.95 eV, so neither is given as a value.", "The remaining notes are on the crystal's structure and ground state.", "The crystal's relaxation began in space group I4/mmm with 8 atoms in the primitive cell, and didn't keep that symmetry.", "The ground state's moments on plutonium are the spins alone, without the orbital moments that spin–orbit coupling brings. The real moments on plutonium, and their order, may be quite different, or they may vanish.", "Against the structure on which the magnetic orders were first compared, the lowest one's relaxation strains the crystal by up to 4.7% and shifts atoms by up to 0.37 Å."]}, "run_times": {"this_property": ["Our DFT code, r²SCAN+rVV10 single point with density of states (16 atoms, 5×5×5 k-mesh, 8×8×8 k-mesh for the density of states, spin-polarised): 6.8 min on 16 vCPUs (Intel Xeon)."]}}